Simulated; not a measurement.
{"formula": "RbBaBiBr6", "space_group": "P-31c", "property": "orbital make-up of the electronic states", "method": {"name": "r²SCAN+rVV10, with Löwdin's projections of the states", "program": "our DFT code", "known_error": "In our tests on 61 crystals, our DFT code and VASP agreed within 0.05 eV on a centre and 1 point on a share nine times in ten, but another choice of orbitals often changes a share by 10 to 60% of itself, and typically moves a centre by 0.1 eV, or by 0.3 for an early metal's d and 0.7 for a metal's p."}, "notes": ["Our DFT code projects the states on free atoms' orbitals, made orthogonal by Löwdin's method, and our own script averages over energy, so counts and shares are approximate.", "A shell's centre is the mean energy of the middle 80% of its filled states, over all its element's atoms, and its marks are the means around their 10% and 90% points. Its count includes its share of the bonds, so a formally empty shell has one too.", "Energies are from the valence-band top, and states are counted down to −17 eV. A shell may have gaps between its marks, so its centre is a mean and needn't be a level. Weight in a distant band can pull a mark far out, and the centre too.", "The shares of the highest filled and the lowest empty state are means over any states that are degenerate with them. Those within 0.3 eV can differ, since a flatter band nearby can outweigh that state.", "The rest of the states lies in shells that aren't named, such as most elements' outer s, or in no orbital, as between the atoms. Most metals' empty p shells aren't projected on, so their neighbours' counts and shares take in part of that weight.", "The empty d shell of Ba is projected on for the shares, and not for the counts.", "The d shell of Ba is wide enough to take in part of the neighbours' states, so its weight in the filled states can be too high.", "These states are calculated without spin–orbit coupling, which would split Ba 5p, Bi 6p, Br 4p and Rb 4p.", "The remaining notes are on the crystal's structure and ground state.", "Without spin–orbit coupling, the gap in r²SCAN+rVV10 of a compound of Pb, Bi or Po can be far wider than the real one, as it is in PbTe and Bi₂Te₃.", "With spin–orbit coupling a gap in r²SCAN+rVV10 is usually too narrow, so it needn't be nearer the real one than the gap without."], "structure": {"cell": {"a": 7.99, "c": 13.389}, "sites": [["Rb", "2b", 0, 0, 0], ["Ba", "2c", "1/3", "2/3", 0.25], ["Bi", "2d", "2/3", "1/3", 0.25], ["Br", "12i", 0.0329, 0.3822, 0.626]], "relaxed_in": "r²SCAN+rVV10", "starting_structure": "a calculated one from the Alexandria database"}, "values": {"filled_shells": {"Rb 4p": {"electrons_per_atom": 6.0, "centre_eV": -9.02, "lower_mark_eV": -9.1, "upper_mark_eV": -8.9}, "Ba 5p": {"electrons_per_atom": 6.0, "centre_eV": -11.17, "lower_mark_eV": -11.7, "upper_mark_eV": -11.1}, "Bi 6s": {"electrons_per_atom": 2.0, "centre_eV": -8.99, "lower_mark_eV": -12.4, "upper_mark_eV": -2.4}, "Bi 6p": {"electrons_per_atom": 2.0, "centre_eV": null, "lower_mark_eV": null, "upper_mark_eV": -2.7}, "Br 4p": {"electrons_per_atom": 5.6, "centre_eV": -1.02, "lower_mark_eV": -2.5, "upper_mark_eV": -0.3}}, "shares_within_0.3_eV_of_the_valence_band_top_percent": {"Br 4p": 91, "Bi 6s": 7, "Ba 5d": 2, "the rest": 1}, "shares_within_0.3_eV_of_the_conduction_band_bottom_percent": {"Bi 6p": 59, "Br 4p": 25, "Ba 5d": 3, "the rest": 12}, "shares_of_the_highest_filled_state_percent": {"Br 4p": 85, "Bi 6s": 13, "Ba 5d": 2, "the rest": 1}, "shares_of_the_lowest_empty_state_percent": {"Bi 6p": 57, "Br 4p": 25, "Ba 5d": 2, "the rest": 16}}, "ground_state": {"method": "r²SCAN+rVV10", "program": "our DFT code", "energy_above_hull_meV_per_atom": 68, "magnetic_order": "none"}, "notes_on_the_results": {"notes": ["Part of Bi 6p lies far down, among the s bands, which pull its lower mark down to −12.3 eV, and can pull its centre too, which comes out at −3.52 eV, so neither is given as a value.", "The highest energy at which Rb 4p holds most of the states is −8.86 eV, and the next band begins 6.05 eV above that. The highest energy at which Ba 5p holds most of the states is −11.11 eV, and the next band begins 1.70 eV above that."]}, "run_times": {"this_property": ["Our DFT code, r²SCAN+rVV10 single point with density of states, 2 runs (18 atoms, 48 k-points, 320-point k-mesh for the density of states): 42 to 70 s each on 16 vCPUs.", "Of these, the runs added for the analysis of the shells (methods run: r²SCAN+rVV10) used 19 vCPU-minutes.", "Of these, the runs added for the analysis of the band edges (methods run: r²SCAN+rVV10) used 11 vCPU-minutes.", "A calculation may also rest on runs that weren't added for it."]}}